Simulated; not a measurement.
{"formula": "PbMnO(BO3)", "space_group": "Pnma", "property": "relaxed structure and formation energy", "method": {"name": "r²SCAN+U (U = 1.7 eV on Mn)", "program": "dft", "known_error": "On oxides and halides with a U in our tests, it missed measured formation enthalpies by 0.03 eV per atom and volumes by 1% on average. Its competing phases and elements may have used any of our builds. Put on one zero, their energies agreed within 0.13 meV per atom in nine of ten, but about one magnetic run in fifty ended in another state."}, "notes": ["A learned potential took the relaxation's first steps, and DFT finished it. No distortion of lower symmetry was looked for, except any that an order of spins or orbitals brings, so the crystal may be unstable against one.", "The values with spin–orbit coupling rest on a further run, with no atom moved and the spins started along c. All the others leave it out. In our tests on four compounds of Pb, formation energies lay 0.12 eV per atom below measured enthalpies on average without the coupling, and 0.03 below with it.", "The hull is built from a list of measured and predicted phases of these elements, in the same method. Most of those were relaxed by a learned potential and then loosely by DFT, which in a few left the potential's cell as it was.", "The energies of the metals with a U, and of O₂, F₂ and Cl₂, each have a shift that is fitted to measured formation enthalpies.", "A label such as O1 counts that element's sites, in the structure's order.", "The formation energy is relative to fcc Pb, Mn's fitted energy, α-rhombohedral B and O₂'s fitted energy.", "Our list of phases has no other structure of this formula, so none was compared.", "In our tests on oxides, the gap in r²SCAN with a U missed measured ones by 0.5 eV on average, and was about as often too wide as too narrow.", "r²SCAN+U can choose the wrong magnetic order, or give one to a crystal that really has none."], "caution": "Some of these results are doubtful; see the notes after them.", "structure": {"cell": {"a": 6.81, "b": 5.972, "c": 8.599}, "sites": [["Pb", "4c", 0.0449, 0.25, 0.3523], ["Mn", "4a", 0, 0, 0], ["B", "4c", 0.2937, 0.25, 0.7628], ["O", "4c", 0.2136, 0.25, 0.9072], ["O", "4c", 0.3936, 0.25, 0.3957], ["O", "8d", 0.1631, 0.5484, 0.1889]], "relaxed_in": "r²SCAN+U (U = 1.7 eV on Mn)", "before_relaxation": {"source": "a measured one from the Crystallography Open Database", "space_group": "Pnma", "cell": {"a": 6.706, "b": 5.943, "c": 8.642}, "sites": [["Pb", "4c", 0.0354, 0.25, 0.3517], ["Mn", "4a", 0, 0, 0], ["B", "4c", 0.2911, 0.25, 0.7611], ["O", "4c", 0.216, 0.25, 0.9071], ["O", "4c", 0.391, 0.25, 0.3957], ["O", "8d", 0.1681, 0.5463, 0.1871]]}}, "values": {"formation_energy_eV_per_atom": -2.124, "energy_above_hull_meV_per_atom": 0, "band_gap_eV": 0.88, "gap_is_direct": false, "least_direct_gap_eV": 1.03, "density_g_per_cm3": 6.4, "volume_Å3_per_atom": 12.49, "magnetic_order": "ferromagnetic", "kind_of_order_is_decided_in_this_method": true, "net_moment_μB_per_formula_unit": 4.0, "formation_energy_with_spin_orbit_eV_per_atom": -2.081, "band_gap_with_spin_orbit_eV": 0.84, "dimensions_of_bonding": 3, "is_polar": false, "nearest_neighbours_Å": {"B–O": 1.36, "Mn–O": 1.89, "Pb–O": 2.37}, "neighbours": {"Pb": "4 O (1 at 2.37, 1 at 2.40 and 2 at 2.41 Å) [PbO₄, all to one side, with angles of 68, 76, 95 and 125°]", "Mn": "6 O (2 at 1.89, 2 at 1.99 and 2 at 2.23 Å) [MnO₆ octahedron, uneven bonds, angles 84 to 96°]", "B": "3 O (1 at 1.36 and 2 at 1.39 Å)", "O1": "1 B at 1.36 Å and 2 Mn at 2.23 Å", "O2": "2 Mn at 1.89 Å (105° apart) and 2 Pb at 2.37 and 2.40 Å", "O3": "1 B at 1.39 Å, 1 Mn at 1.99 Å (B–O–Mn 128°) and 1 Pb at 2.41 Å"}, "shortest_distances_of_other_pairs_Å": {"Mn–Mn": 2.99, "Pb–Mn": 3.39, "Pb–Pb": 3.83}, "lowest_mixture_of_other_formulas": [{"formula": "Pb2B2O5", "space_group": "P1", "share_of_atoms": 0.643, "formation_energy_eV_per_atom": -2.138, "structure_is_from": "the Materials Project"}, {"formula": "Mn2O3", "space_group": "Pbca", "share_of_atoms": 0.357, "formation_energy_eV_per_atom": -2.018, "structure_is_from": "the Materials Project"}], "energy_above_that_mixture_meV_per_atom": -29}, "measured": ["Measured at 299 K: a = 6.706 Å, b = 5.943 Å and c = 8.642 Å (Park et al., Chemistry of Materials, 2003; COD 4000266). The relaxed volume is 1.5% larger. In the measured cell, the relaxed fractional coordinates put every atom within 0.07 Å of its measured place.", "Measured: volume 12.16 Å³/atom (diffraction).", "Measured: volume 12.30 Å³/atom (299 K, diffraction)."], "notes_on_the_results": {"notes": ["Through its 4 O, Pb shares edges with 2 Mn, and corners with 2 Pb (Pb–O–Pb 107°), 2 Mn and 2 B. Through its 6 O, Mn shares edges with 2 Pb and 2 Mn, and corners with 2 Pb and 4 B. Through its 3 O, B shares corners with 2 Pb and 4 Mn.", "The relaxed crystal is itself among the listed phases, one from the Materials Project, and the Materials Project or the COD lists a sample in its space group.", "The gap depends on the magnetic order: on the k-points of the final runs in r²SCAN+U, an order with opposed spins at +3.9 meV per Mn has a gap about 0.4 eV wider than the given order's.", "Occupations of the d shells' natural orbitals, out of 1 for each spin, with U = 1.7 eV on Mn: Mn, majority 1.00, 0.99 × 2, 0.98, 0.46 and minority 0.25, 0.14, 0.08, 0.06, 0.05.", "The electrons with a U may settle in several states, and this is the lowest that a search found in this cell.", "The band gap is indirect, from Γ to the zone-boundary point k = (0, 0.5, 0.5). Both edges of the gap belong to the majority spin. The least direct gap within one spin lies at Γ. Here k is in the reciprocal axes of the conventional cell."]}, "run_times": {"relaxation_and_ground_state": ["The learned potential PET-OMat, first guess at the structure, which DFT may not use (28 atoms): 16 s on 4 vCPUs (AMD EPYC).", "r²SCAN+U single point, 8 runs (spin-polarised): from 10 s (28 atoms, 16 k-points, light settings) to 12 min (56 atoms, 64 k-points) on 4 vCPUs, summing to 19 min.", "r²SCAN+U single point, 15 runs (spin-polarised, light settings): from 12 s (28 atoms, 64 k-points) to 33 s (56 atoms, 32 k-points) on 16 vCPUs (AMD EPYC), summing to 6.0 min.", "r²SCAN+U search for the lowest filling of the orbitals, 2 runs (28 atoms, 8 k-points, spin-polarised, light settings): 11 to 32 s each on 4 vCPUs.", "r²SCAN+U relaxation (28 atoms, 72 k-points, spin-polarised, 7 steps): 71 s on 4 vCPUs (Intel Xeon 6975P-C).", "r²SCAN+U single point with band energies, 3 runs (28 atoms, spin-polarised): from 8 s (36 k-points, bands at 17 k-points) to 34 s (128 k-points, bands at 90 k-points) on 16 vCPUs (AMD EPYC), summing to 63 s.", "r²SCAN+U+SOC single point with band energies (28 atoms, 36 k-points, bands at 17 k-points): 2.3 min on 16 vCPUs (AMD EPYC).", "Together these used 3.9 vCPU-hours."]}}